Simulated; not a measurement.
{"formula": "K2TlF5", "space_group": "Pnma", "property": "Bader charges", "method": {"name": "r²SCAN, with Bader's analysis of the density", "program": "our DFT code", "known_error": "In our tests on over 100 crystals, our DFT code's and VASP's mean charges of an element differed by 0.01 e in the median, and by about 0.3 e at most, in perchlorates, where our DFT code's match a calculation with all the electrons."}, "notes": ["A Bader charge is not an oxidation state: in a salt it's usually smaller, and in an alloy it also counts how the atoms share the space.", "Our own script averages the atoms' charges, and gives any maximum of the density on a bond between two like atoms of a non-metal or metalloid to those atoms.", "The values leave out spin–orbit coupling.", "The remaining notes are on the crystal's structure and ground state.", "The gap of a halide in r²SCAN is typically 25 to 35% too narrow, by our tests."], "values": {"mean_charges_e": {"K": 0.89, "Tl": 1.93, "F": -0.74}, "mean_basin_volumes_Å3": {"K": 18.1, "Tl": 14.6, "F": 15.0}}, "structure": {"cell": {"a": 10.594, "b": 7.273, "c": 6.536}, "sites": [["K", "8d", 0.1696, 0.0047, 0.0463], ["Tl", "4c", 0.0028, 0.25, 0.5648], ["F", "4c", 0.0117, 0.25, 0.8987], ["F", "4c", 0.1698, 0.25, 0.3788], ["F", "4c", 0.305, 0.25, 0.843], ["F", "8d", 0.0747, 0.5389, 0.6581]], "relaxed_in": "r²SCAN", "starting_structure": "a calculated one from the Alexandria database"}, "ground_state": {"method": "r²SCAN", "program": "our DFT code", "energy_above_hull_meV_per_atom": 0, "magnetic_order": "none"}, "run_times": {"this_property": ["Our DFT code, r²SCAN single point with Bader charges (32 atoms, 90 k-points): 14 s on 16 vCPUs (Intel Xeon)."]}}